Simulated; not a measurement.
{"formula": "Be2Ge2AsP3", "space_group": "C2", "property": "surface energy and band edges", "of": {"face": "(0 0 1)", "terminations": ["half a plane of As, with Be at 0.61 Å beneath it as cut", "half a plane of As, with Be at 0.61 Å beneath it as cut"]}, "method": {"name": "r²SCAN on a slab, with HSE06 for the band edges that are marked so", "program": "dft", "known_error": "In our tests on ten faces, ionisation energies were on average 0.4 eV off in HSE06 and 0.8 in r²SCAN, and up to 1.1 and 1.7 too low (MgO), and seven faces' affinities 0.3 and 0.4 eV off on average, and up to 0.9 and 1.2; the surface energy is untested."}, "notes": ["The band edges are the crystal's own, and leave out the face's states in the gap, which either side may hold.", "The cut leaves half of one plane on each side, and a face that ends in a whole plane can have very different values.", "The cut breaks 6.5 Be–P (2.18 Å), 3.3 Be–As (2.25 Å) and 3.3 Ge–As (2.41 Å) bonds per nm², for the two new faces together.", "The slab's two sides end in the same planes, but their atoms may lie differently, so its energy and stress are their means, and any pair of numbers has one for each.", "The slab is bare and stoichiometric. A learned potential (PET-OMat) chose its cut and starting positions, from which r²SCAN relaxed it, with its middle held. A reconstruction may have been missed."], "structure": {"cell": {"a": 11.739, "b": 5.235, "c": 5.241, "beta": 116.47}, "sites": [["Be", "4c", 0.1283, 0, 0.87], ["Ge", "4c", 0.1265, 0.513, 0.3815], ["As", "2a", 0, 0.2265, 0], ["P", "2b", 0, 0.7838, 0.5], ["P", "4c", 0.2499, 0.2571, 0.7739]], "relaxed_in": "r²SCAN", "starting_structure": "a calculated one from the Open Quantum Materials Database", "slab": {"atoms": 80, "thickness_A": 23.5, "surface_cell": {"a": 6.43, "b": 9.8, "gamma": 77.3}}}, "values": {"mean_surface_energy_J_per_m2": 1.17, "ionisation_energy_eV": [4.83, 4.86], "electron_affinity_eV": [3.8, 3.82], "ionisation_energy_hse06_eV": [5.04, 5.07], "electron_affinity_hse06_eV": [3.56, 3.59], "empty_surface_states_below_conduction_bottom_eV": 0.43, "mean_tensile_surface_stress_averaged_over_directions_N_per_m": 2.9, "outer_atoms_move_out_from_slab_middle_A": [{"As": 0.0}, {"As": -0.08}]}, "ground_state": {"method": "r²SCAN", "program": "dft", "energy_above_hull_meV_per_atom": 4, "magnetic_order": "none"}, "notes_on_the_results": {"notes": ["Another cut of this face gives 1.31 J/m², as the mean of its two sides.", "Another cut of this face gives 1.19 J/m².", "The remaining notes are on the crystal's structure and ground state.", "At its size, the gap in r²SCAN is typically 20 to 40% too narrow, by our tests, and can be under half the real one."]}, "run_times": {"this_property": ["The learned potential PET-OMat, first guess at the structure, which DFT may not use (8 atoms): 12 s on 4 vCPUs (Intel Xeon).", "The learned potential PET-OMat, screening and relaxations of candidate slabs, 3 runs (at most 128 atoms): from 69 s (1 face) to 5.0 min (15 faces) on 16 vCPUs (AMD EPYC), summing to 7.4 min.", "r²SCAN single point, 36 runs: from 9 s (16 atoms, 126 k-points) to 3.3 min (80 atoms, 54 k-points, cell with vacuum) on 16 vCPUs (AMD EPYC), summing to 26 min.", "r²SCAN single point, 10 runs: from 9 s (8 atoms, 96 k-points) to 77 s (24 atoms, 25 k-points, cell with vacuum) on 4 vCPUs, summing to 4.1 min.", "r²SCAN relaxation in a fixed cell, 14 runs (cell with vacuum): from 15 s (24 atoms, 9 k-points, 5 steps) to 88 s (80 atoms, 10 k-points, 6 steps) on 16 vCPUs, summing to 10 min.", "r²SCAN relaxation in a fixed cell (48 atoms, 8 k-points, cell with vacuum, 7 steps): 5 s on one H100 GPU.", "r²SCAN single point with band energies, 6 runs (cell with vacuum): from 48 s (40 atoms, 25 k-points, bands at 20 k-points) to 2.1 min (80 atoms, 18 k-points, bands at 18 k-points) on 16 vCPUs (AMD EPYC), summing to 9.2 min.", "r²SCAN single point with band energies, 2 runs (8 atoms, bands at 1 k-point): 7 s (48 k-points) and 9 s (5×5×5 k-mesh) on 4 vCPUs (AMD EPYC).", "HSE06 single point with band energies (8 atoms, 5×5×5 k-mesh, bands at 3 k-points): 25 s on 16 vCPUs (Intel Xeon).", "HSE06 single point, 7 runs (cell with vacuum): from 3.3 min (24 atoms, 9 k-points) to 49 min (48 atoms, 8 k-points) on 16 vCPUs (AMD EPYC), summing to 2.4 h.", "Together these used 53 vCPU-hours and 5 s of an H100.", "These runs were for 8 cuts of its faces together."]}}